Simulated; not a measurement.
{"formula": "Pd3CrTe8", "space_group": "C2/m", "property": "altermagnetism and spin splitting", "method": {"name": "r²SCAN+rVV10", "program": "dft", "known_error": "Its classing of a given order agreed with a second analysis for all 137 antiferromagnets in our tests, so it is as sure as the calculated order and structure."}, "notes": ["These values belong to the calculated collinear order, which may well not be the real one, and another order would have others.", "The values leave out spin–orbit coupling.", "The remaining notes are on the crystal's structure and ground state.", "r²SCAN+rVV10 can give a metal moments that are too large, or that the real one lacks, and can choose the wrong order."], "structure": {"cell": {"a": 10.67, "b": 8.068, "c": 8.751, "beta": 127.24}, "sites": [["Pd", "2a", 0, 0, 0], ["Pd", "4f", 0.25, 0.25, 0.5], ["Cr", "2b", 0, 0.5, 0], ["Te", "4i", 0.0398, 0, 0.336], ["Te", "4i", 0.4583, 0, 0.6647], ["Te", "8j", 0.2142, 0.2503, 0.1621]], "relaxed_in": "r²SCAN+rVV10", "starting_structure": "a calculated one from the Alexandria database"}, "values": {"is_altermagnet": false, "largest_spin_moment_within_a_sphere_μB": 3.01}, "ground_state": {"method": "r²SCAN+rVV10", "program": "dft", "energy_above_hull_meV_per_atom": 12, "magnetic_order": "antiferromagnetic"}, "notes_on_the_results": {"notes": ["In the calculated order, spins are opposed in all of the Cr–Cr pairs at 6.69 Å and in all at 8.05 Å. The real crystal's pattern can be another.", "It isn't an altermagnet, since a translation takes one spin's atoms to the other's, which makes the two spins' bands the same at every k-point. None of the orders that were searched is one."]}}